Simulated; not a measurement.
{"formula": "ScRuGe", "space_group": "P-62m", "property": "electric field gradients and quadrupole couplings", "method": {"name": "r²SCAN", "program": "dft", "known_error": "In our tests on 74 crystals, 83 quadrupole couplings of various elements lay typically 10% from the measured ones, and within 25% four times in five, though small ones can be far off."}, "notes": ["The gradients are for atoms at rest. Vzz is the tensor's principal value of largest size. A coupling is the size of eQVzz/h, for the isotope's tabulated quadrupole moment Q (Stone, IAEA, INDC(NDS)-0833, 2021). A site's number counts its element's sites in the structure's order."], "caution": "Some of these results are doubtful; see the notes after them.", "structure": {"cell": {"a": 6.958, "c": 3.457}, "sites": [["Sc", "3f", 0.4006, 0, 0], ["Ru", "3g", 0.7476, 0, 0.5], ["Ge", "1a", 0, 0, 0], ["Ge", "2d", "1/3", "2/3", 0.5]], "relaxed_in": "r²SCAN", "starting_structure": "a calculated one from the Materials Project"}, "values": {"sites": {"Sc": {"Vzz_1e21_V_per_m2": -1.35, "asymmetry": 0.47, "Vzz_axis": "at right angles to c (towards a neighbouring Ge)", "isotope": "45Sc", "quadrupole_coupling_size_MHz": 7.17, "highest_NQR_line_MHz": 1.5}, "Ru": {"Vzz_1e21_V_per_m2": 8.04, "asymmetry": 0.34, "isotope": "101Ru", "quadrupole_coupling_size_MHz": 89.5, "highest_NQR_line_MHz": 26.3}, "Ge1": {"Vzz_1e21_V_per_m2": -0.83, "asymmetry": 0.0, "isotope": "73Ge", "quadrupole_coupling_size_MHz": 3.93, "highest_NQR_line_MHz": 0.656}, "Ge2": {"Vzz_1e21_V_per_m2": 5.23, "asymmetry": 0.0, "isotope": "73Ge", "quadrupole_coupling_size_MHz": 24.8, "highest_NQR_line_MHz": 4.13}}}, "ground_state": {"method": "r²SCAN", "program": "dft", "energy_above_hull_meV_per_atom": 0, "magnetic_order": "none"}, "notes_on_the_results": {"notes": ["At Ru, Ge1 and Ge2, a coarser mesh of k-points may change the gradient by up to a quarter, or by 0.04 × 10²¹ V/m² where it is small."]}, "run_times": {"this_property": ["r²SCAN single point with electric field gradients (9 atoms, 3,456 k-points): 16 s on 16 vCPUs (AMD EPYC).", "r²SCAN single point with electric field gradients (9 atoms, 1,458 k-points): 21 s on 4 vCPUs (AMD EPYC).", "Together these used 5.7 vCPU-minutes."]}}